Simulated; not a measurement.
{"formula": "Ba2ScOsO6", "space_group": "Fm-3m", "property": "effective masses", "method": {"name": "r²SCAN without spin–orbit coupling or phonons, as the bare bands' conductivity masses, averaged over each edge's carriers at 300 K", "program": "The DFT code and BoltzTraP2 26.3.1", "known_error": "We have no test on magnets, whose masses depend strongly on the functional."}, "notes": ["The distance to the next band is the least at one k-point, among the states within 0.1 eV of the edge.", "The masses are averaged over magnetic domains.", "Spin–orbit coupling on its heavy atoms can change the masses markedly.", "The moments are held in their order, which a real crystal may have lost at 300 K. Another order, even of nearly the same energy, can halve or double a heavy mass.", "The remaining notes are on the crystal's structure and ground state.", "The magnetic orders were compared without spin–orbit coupling, which is strong on Os, and can change which is lowest.", "r²SCAN can choose the wrong magnetic order, or give one to a crystal that really has none."], "caution": "Some of these results are doubtful; see the notes after them.", "structure": {"cell": {"a": 8.157}, "sites": [["Ba", "8c", 0.25, 0.25, 0.25], ["Sc", "4a", 0, 0, 0], ["Os", "4b", 0.5, 0.5, 0.5], ["O", "24e", 0.2583, 0, 0]], "relaxed_in": "r²SCAN", "starting_structure": "a calculated one from the Materials Project"}, "values": {"electron_mass_mₑ": 0.72, "electron_density_of_states_mass_mₑ": 1.5, "effective_density_of_conduction_states_at_300_K_per_cm3": 4.7e+19, "distance_to_the_next_conduction_band_of_its_spin_eV": 0.7, "hole_mass_mₑ": 2.0, "hole_density_of_states_mass_mₑ": 3.2, "effective_density_of_valence_states_at_300_K_per_cm3": 1.4e+20, "distance_to_the_next_valence_band_of_its_spin_eV": 0.37}, "ground_state": {"method": "r²SCAN", "program": "dft", "energy_above_hull_meV_per_atom": 0, "magnetic_order": "antiferromagnetic"}, "notes_on_the_results": {"notes": ["The gap of these bands, 0.52 eV, is well under HSE06's, 1.70, but HSE06 can overstate the gaps of such compounds, so either may be the nearer.", "The real crystal may be a metal, without these band edges.", "The magnetic cell is twice as large as the crystal's primitive cell. That folds the bands, so the next band can be the same one, brought from another wavevector.", "The remaining notes are on the crystal's structure and ground state.", "Without a U, the gap in r²SCAN of a compound with moments on an open d shell can be several times too narrow."]}, "run_times": {"this_property": ["r²SCAN single point with band energies, 5 runs (20 atoms, 150 k-points, spin-polarised): from 11 s (bands at 30 k-points) to 51 s (bands at 320 k-points) on 16 vCPUs, summing to 2.6 min.", "BoltzTraP2, band interpolation and Boltzmann transport (20 atoms, 8 bands, 339 irreducible k-points): 5 s on 4 vCPUs (Intel Xeon).", "Together these used 43 vCPU-minutes."]}}